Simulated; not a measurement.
{"formula": "AgF", "space_group": "Fm-3m", "property": "a U for most anions' p and metals' d shells, and the gap", "method": {"name": "ACBN0, starting from the crystal as relaxed in HSE06", "program": "Octopus 16.4; Quantum ESPRESSO 7.5", "run_in": "PBEsol+U by ACBN0", "as_run": ["Octopus calculated a U, less its J, for each shell below, from its own orbitals and occupations by ACBN0, self-consistently in PBEsol, without spin or spin–orbit coupling and with no atom moved."], "by_quantity": ["band gap: PBEsol with ACBN0's U's"], "in_general": "ACBN0 gives most anions' p shells and most metals' filled or filling d shells a U, from their Hartree–Fock energy, self-consistently in PBEsol without spin–orbit coupling. Its orbitals aren't orthogonalised, which can change gaps by 1 eV. A magnet starts from its ground state's order, and its orbitals' states aren't searched. On 67 crystals, four magnetic, our tests missed measured gaps by 0.5 eV on average, and by up to 2.4. Octopus calculates the U's and the bands, and Quantum ESPRESSO checks the gap with the same U's. Our own scripts read the gaps from them."}, "notes": ["Octopus calculated a U, less its J, for each shell below, from its own orbitals and occupations by ACBN0, self-consistently in PBEsol, without spin or spin–orbit coupling and with no atom moved.", "Hubbard U: Ag 4d 6.78 and F 2p 3.57 eV. No other shell gets one. A state counts towards a U by its share on that shell, so the U is smaller, often by half, where the shell's band mixes with another.", "The band edges were sought on the k-mesh, and at the ground state's own edges and nearest valleys."], "structure": {"cell": {"a": 5}, "sites": [["Ag", "4a", 0, 0, 0], ["F", "4b", 0.5, 0.5, 0.5]], "relaxed_in": "HSE06", "starting_structure": "a measured one from the Crystallography Open Database"}, "values": {"band_gap_by_ACBN0_in_eV": 1.52, "mean_U_of_the_most_electronegative_anion's_p_shell_by_ACBN0_in_eV": 3.6}, "notes_on_the_results": {"notes": ["Band gap: those U's give 1.52 eV (Quantum ESPRESSO, which checks it, gives 1.52 eV). It is indirect, and the least direct one is 3.59 eV."]}, "run_times": {"this_calculation": ["Octopus, PBEsol ACBN0 self-consistent DFT+U ground state with a second run without U (2 atoms, 4×4×4 k-mesh, 22×22×22 real-space grid): 3.4 min on 16 vCPUs (AMD EPYC)."]}}